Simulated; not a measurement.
{"formula": "LiEuF3", "space_group": "Pm-3m", "property": "relaxed structure and formation energy", "method": {"name": "r²SCAN", "program": "dft", "known_error": "On oxides and halides in our tests, it missed measured formation enthalpies by 0.07 eV per atom and volumes by 1% on average. Its competing phases and elements may have used any of our builds. Put on one zero, their energies agreed within 0.13 meV per atom in nine of ten, but about one magnetic run in fifty ended in another state."}, "notes": ["The hull is built from a list of measured and predicted phases of these elements, in the same method. Most of those were relaxed by a learned potential and then loosely by DFT, which in a few left the potential's cell as it was.", "The formation energy is relative to bcc Li, distorted bcc Eu (antiferromagnetic in r²SCAN) and F₂ molecules.", "Our list of phases has no other structure of this formula, so none was compared.", "r²SCAN can make the volume of a compound of divalent Eu 5% too small.", "r²SCAN can choose the wrong magnetic order, or give one to a crystal that really has none."], "caution": "Some of these results are doubtful; see the notes after them.", "values": {"formation_energy_eV_per_atom": -3.687, "energy_above_hull_meV_per_atom": 36, "cohesive_energy_eV_per_atom": 4.97, "band_gap_eV": 1.11, "gap_is_direct": true, "least_direct_gap_eV": 1.11, "density_g_per_cm3": 6.43, "volume_Å3_per_atom": 11.14, "magnetic_order": "ferromagnetic", "kind_of_order_is_decided_in_this_method": true, "net_moment_μB_per_formula_unit": 7.0, "dimensions_of_bonding": 3, "is_polar": false, "nearest_neighbours_Å": {"Li–F": 1.91, "Eu–F": 2.7}, "neighbours": {"Li": "6 F at 1.91 Å [LiF₆ octahedron]", "Eu": "12 F at 2.70 Å [EuF₁₂ cuboctahedron]", "F": "2 Li at 1.91 Å (180° apart) and 4 Eu at 2.70 Å"}, "shortest_distances_of_other_pairs_Å": {"Li–Eu": 3.31, "Li–Li": 3.82, "Eu–Eu": 3.82}, "lowest_mixture_of_other_formulas": [{"formula": "EuF2", "space_group": "Fm-3m", "share_of_atoms": 0.6, "formation_energy_eV_per_atom": -4.09, "structure_is_from": "the Materials Project"}, {"formula": "LiF", "space_group": "Fm-3m", "share_of_atoms": 0.4, "formation_energy_eV_per_atom": -3.171, "structure_is_from": "the Materials Project"}], "energy_above_that_mixture_meV_per_atom": 36}, "structure": {"cell": {"a": 3.819}, "sites": [["Li", "1a", 0, 0, 0], ["Eu", "1b", 0.5, 0.5, 0.5], ["F", "3d", 0.5, 0, 0]], "relaxed_in": "r²SCAN", "before_relaxation": {"source": "a calculated one from the Open Quantum Materials Database", "space_group": "Pm-3m", "cell": {"a": 3.623}, "sites": [["Li", "1a", 0, 0, 0], ["Eu", "1b", 0.5, 0.5, 0.5], ["F", "3d", 0.5, 0, 0]]}}, "notes_on_the_results": {"notes": ["DFT reaches this structure both by itself and after a learned potential has taken the relaxation's first steps. No distortion of lower symmetry was looked for, except any that an order of spins or orbitals brings, so the crystal may be unstable against one.", "Through its 6 F, Li shares faces with 8 Eu, and corners with 6 Li (Li–F–Li 180°). Through its 12 F, Eu shares faces with 8 Li and 6 Eu, and corners with 12 Eu.", "The relaxed crystal is itself among the listed phases, one from OQMD.", "The gap depends on the magnetic order: on the k-points of the final runs in r²SCAN, an order with opposed spins at +4.1 meV per Eu has a gap about 0.3 eV wider than the given order's.", "The band gap is direct, at Γ. Both edges of the gap belong to the majority spin. r²SCAN puts europium's filled 4f states too high, so the real gap may be much wider than r²SCAN's."]}, "run_times": {"relaxation_and_ground_state": ["The learned potential PET-OMat, first guess at the structure, which DFT may not use (5 atoms): 10 s on 4 vCPUs (Intel Xeon).", "r²SCAN single point, 10 runs (spin-polarised): from 6 s (5 atoms, 256 k-points) to 26 s (10 atoms, 512 k-points) on 4 vCPUs (Intel Xeon), summing to 2.1 min.", "r²SCAN single point (20 atoms, 256 k-points, spin-polarised): 17 s on 16 vCPUs (Intel Xeon).", "r²SCAN relaxation, 2 runs (5 atoms, 256 k-points, spin-polarised, 5 steps): 9 to 10 s each on 4 vCPUs (Intel Xeon).", "r²SCAN single point with band energies, 2 runs (5 atoms, 1,024 k-points, spin-polarised): 9 s (bands at 3 k-points) and 13 s (bands at 72 k-points) on 4 vCPUs (Intel Xeon).", "Together these used 16 vCPU-minutes."]}}